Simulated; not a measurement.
{"subject": "A step of wet etching: the Si–N bond of Si(NH₂)₃–NHSi(NH₂)₃, attacked in water by F⁻, with 3 further water molecules", "context": "The cluster is a free molecule that stands for one site of silicon nitride, with no lattice to hold it. The etchant is met in ammonium fluoride and buffered HF. Clusters and etchants are crossed systematically, so this needn't be a workable etch, and one step's rate isn't a film's etch rate.", "cluster_smiles": "N[Si](N)(N)[NH:2][Si:1](N)(N)N", "etchant_smiles": "[F-:3]", "numbered_atoms": "1 is the centre, 2 leaves it, and 3 or an atom like it attacks. Protons on N, O, S and halogens are free to move, so the names are of the starting forms.", "total_charge": -1, "method": {"search": "A learned potential (OrbMol-v2), with a correction for the solvent that we fitted to DFT, searched at random for the complexes, intermediates and saddles, with protons passing directly or by way of the other molecules. It kept only paths on which the named etchant breaks the named bond, though a water may bind the centre too, and which leave the cluster's other bonds whole. So an attack by another of the molecules, on another bond or on a capping group may be faster. Most of that search ran on a quicker network that we taught to copy the potential, which then refined the lowest. All structures are closed shells, so no path by way of radicals, or of the solid's own electrons and holes, was searched.", "structures_and_vibrations": "B3LYP-D4 in PySCF, in a C-PCM continuum of water with SMD's radii (but at least 2 Å for metals), then converged the lowest candidates, followed each saddle downhill to both its ends by relaxations in short steps, and gave the vibrations, by differences of its forces. Its basis is def2-SVP on H to F, and def2-TZVP on heavier atoms without the main groups' f functions, with diffuse functions on N, chalcogens and halogens. Every structure, vibration and energy here is from DFT or beyond. ", "energies": "Final energies are single points by PySCF, in the def2-TZVPD basis with density fitting, in SMD's continuum of water at 25 °C, with SMD18's radii for Br and I and at least 2 Å for each metal. Elements past Kr have def2's scalar-relativistic core potentials, and there is no other relativity, no spin–orbit coupling and no counterpoise correction. The second continuum is C-PCM, with 1.2 times the van der Waals radii (1.32 Å for H, and at least 2.4 Å for metals) and no surface tensions. The values in a vacuum are on the same structures. There most ions with two or more negative charges don't bind their last electrons, which only the basis holds in. CCSD(T) is a composite estimate of its basis limit in a vacuum, with ωB97M-V's solvation energy added: Hartree–Fock in quadruple zeta, MP2's correlation extrapolated from triple and quadruple zeta (both by PySCF), and Psi4's DLPNO-CCSD(T) less its local MP2 in triple zeta, with its normal cut-offs, but for a tight one on pairs and looser ones on triples. The bases are jun-cc-pV(n+d)Z for H, B to F and Al to Cl, cc-pwCVnZ for the d block, and aug-cc-pwCVnZ less its highest diffuse shell for the heavier p block, with core potentials from Cu on. The d block's outer cores and the heavier p block's d shells are correlated, and other cores are frozen. On 14 small reactions of ours, the local approximation was 0.014 eV (0.6% of their mean size) from canonical CCSD(T) on average, and at most 0.04 eV (3%), and bound every complex a little too weakly.", "charges_and_bond_orders": "Charges, Wiberg's bond orders (both in intrinsic atomic orbitals) and frontier levels are ωB97M-V's in SMD. Atoms are numbered by their lines in that point's own structure, and angles are in degrees.", "free_energies": "A free energy adds to each method's energy the zero-point and thermal terms of a rigid rotor and harmonic oscillator, with Grimme's free-rotor entropy for soft modes, at 1 mol/L. Each state is the lowest arrangement that was found for it, with no symmetry number or entropy of conformers, so values are for one bond. Changes of conformer and of hydrogen bonds, the moves of protons away from an intermediate's centre or within the reactants' and products' complexes, and a metal's uptake of water are all taken to be fast.", "barriers_and_rates": "The barrier is the largest rise in free energy along the path, from the separate reactants, their complex, or any intermediate that is reached before that rise's top. B3LYP-D4, with estimated thermal terms, judges which minima off the path are so reached. But where such a minimum seemed deep enough to raise the barrier, and its way in lay within about 30 kJ/mol of that top, ωB97M-V at 25 °C settles it for all methods. Every method's barrier is along the path that is lowest by ωB97M-V, which needn't be its own lowest. Rates are Eyring's, with no tunnelling or recrossing. The continuum is that of pure water at 25 °C at every temperature, which is a rough stand-in for a hot or concentrated bath, and its own entropy is counted in the energy. Bringing molecules together costs a gas's entropy here, so a barrier from the separate reactants probably grows too fast with temperature, by roughly 15 kJ/mol in 100 K, and these rates give no reliable activation energy."}, "known_errors": "These calculations missed their check against measurements, in every method. On 31 measured rates of molecules in water, ωB97M-V's barriers are 13 kJ/mol (17%) off on average, which is over a hundredfold in rate. It orders 49 of 53 clearly different pairs of molecules' rates rightly, but its differences are about as far off as the measured ones are large. Against 19 etch rates of Si, Ge and their compounds, each taken as one site's barrier, it's 27 kJ/mol (30%) off, and orders only 16 of 21 clear pairs rightly, so it doesn't predict selectivities. Its 22 activation energies are 30 kJ/mol (51%) too low on average. No molecule tested an oxidation, fluoride's attack on Si, or any bond of Si or Ge but Si–O, and nothing tested HfO₂, ZrO₂, a low-k film or any III–V compound but AlN. For Si–N bonds, ωB97M-V's barriers are 38 kJ/mol (40%) too low on average against six etch rates of silicon nitride, and they wrongly make it faster than silica in dilute HF. In our own tests, three new searches in place of the one, with an earlier and less thorough way of following them up, moved 102 barriers by 4 kJ/mol (6%) on average, 13 of them by over 10, and by at most 26. Converging and vibrating the structures again in a triple-zeta basis on every atom moved 21 smaller cases' barriers by 1.2 kJ/mol (1.4%) on average, and by at most 4. The forces leave out the grid's response. Adding it, on a finer grid, moved 34 structures' free energies by 0.3 kJ/mol on average (0.4% of a typical barrier), and by at most 3.", "separate_reactants": {"about": "The zero of every level is the cluster alone at 1 mol/L, and the etchant together with its waters at 1 mol/L, each in the continuum.", "cluster": {"centre": "Si6", "centre's_charge": 1.73, "centre's_neighbours": [{"atoms": "Si6–N5", "group": "NH(Si), which leaves", "length_ang": 1.728, "bond_order": 0.76, "charge": -1.21, "hydrogen_bonds_accepted": 0}, {"atoms": "Si6–N7", "group": "NH₂", "length_ang": 1.723, "bond_order": 0.8, "charge": -1.06, "hydrogen_bonds_accepted": 0, "angle_from_the_leaving_atom": 121}, {"atoms": "Si6–N8", "group": "NH₂", "length_ang": 1.724, "bond_order": 0.79, "charge": -1.06, "hydrogen_bonds_accepted": 0, "angle_from_the_leaving_atom": 105}, {"atoms": "Si6–N9", "group": "NH₂", "length_ang": 1.728, "bond_order": 0.8, "charge": -1.06, "hydrogen_bonds_accepted": 0, "angle_from_the_leaving_atom": 104}], "highest_filled_eV": -8.994, "lowest_empty_eV": 0.73}, "etchant_with_its_waters": {"molecules": "F⁻ + 3 H₂O", "highest_filled_eV": -11.043, "imaginary_modes_counted_as_real_per_cm": ["44i"]}}, "mechanism": "associative: the centre takes a new group, and the bond breaks afterwards", "lowest_path_found": [{"point": "the reactants' complex", "molecules": "Si₂H₁₃N₇ + F⁻ + 3 H₂O", "free_energy_at_25_C_kJ_per_mol": {"ωB97M-V": 29.5, "PBE0-D3(BJ)": 20.8, "r²SCAN-D4": 19.0, "LC-ωPBE-D3(BJ)": 30.9, "ωB97M-V in C-PCM": 37.3}, "energy_without_thermal_terms_by_ωB97M-V_kJ_per_mol": -53.2, "centre": "Si6", "centre's_charge": 1.74, "centre's_neighbours": [{"atoms": "Si6–N5", "group": "NH(Si), which leaves", "length_ang": 1.723, "bond_order": 0.78, "charge": -1.2, "hydrogen_bonds_accepted": 0}, {"atoms": "Si6–N7", "group": "NH₂", "length_ang": 1.743, "bond_order": 0.75, "charge": -1.02, "hydrogen_bonds_accepted": 1, "angle_from_the_leaving_atom": 106}, {"atoms": "Si6–N8", "group": "NH₂", "length_ang": 1.716, "bond_order": 0.83, "charge": -1.05, "hydrogen_bonds_accepted": 0, "angle_from_the_leaving_atom": 106}, {"atoms": "Si6–N9", "group": "NH₂", "length_ang": 1.736, "bond_order": 0.77, "charge": -1.02, "hydrogen_bonds_accepted": 1, "angle_from_the_leaving_atom": 116}]}, {"point": "saddle 1", "what": "Between the two ends of its descents, Si6–F10 forms.", "unstable_mode_per_cm": "149i", "that_mode_mostly_changes": ["Si6–F10"], "free_energy_at_25_C_kJ_per_mol": {"ωB97M-V": 70.2, "PBE0-D3(BJ)": 68.0, "r²SCAN-D4": 61.6, "LC-ωPBE-D3(BJ)": 75.1, "ωB97M-V in C-PCM": 76.3}, "energy_without_thermal_terms_by_ωB97M-V_kJ_per_mol": -19.9, "centre": "Si6", "centre's_charge": 1.72, "centre's_neighbours": [{"atoms": "Si6–N5", "group": "NH(Si), which leaves", "length_ang": 1.738, "bond_order": 0.74, "charge": -1.2, "hydrogen_bonds_accepted": 0}, {"atoms": "Si6–N7", "group": "NH₂", "length_ang": 1.786, "bond_order": 0.68, "charge": -1.01, "hydrogen_bonds_accepted": 1, "angle_from_the_leaving_atom": 101}, {"atoms": "Si6–N8", "group": "NH₂", "length_ang": 1.732, "bond_order": 0.81, "charge": -1.04, "hydrogen_bonds_accepted": 0, "angle_from_the_leaving_atom": 121}, {"atoms": "Si6–N9", "group": "NH₂", "length_ang": 1.76, "bond_order": 0.72, "charge": -1.01, "hydrogen_bonds_accepted": 1, "angle_from_the_leaving_atom": 112}, {"atoms": "Si6–F10", "group": "F", "length_ang": 2.267, "bond_order": 0.19, "charge": -0.74, "hydrogen_bonds_accepted": 1, "angle_from_the_leaving_atom": 81}]}, {"point": "intermediate 1", "what": "an adduct", "molecules": "Si₂H₁₃N₇F⁻ + 3 H₂O", "free_energy_at_25_C_kJ_per_mol": {"ωB97M-V": 49.4, "PBE0-D3(BJ)": 46.7, "r²SCAN-D4": 38.9, "LC-ωPBE-D3(BJ)": 56.0, "ωB97M-V in C-PCM": 53.7}, "energy_without_thermal_terms_by_ωB97M-V_kJ_per_mol": -44.3, "centre": "Si6", "centre's_charge": 1.73, "centre's_neighbours": [{"atoms": "Si6–N5", "group": "NH(Si), which leaves", "length_ang": 1.75, "bond_order": 0.72, "charge": -1.19, "hydrogen_bonds_accepted": 0}, {"atoms": "Si6–N7", "group": "NH₂", "length_ang": 1.775, "bond_order": 0.71, "charge": -1.0, "hydrogen_bonds_accepted": 1, "angle_from_the_leaving_atom": 119}, {"atoms": "Si6–N8", "group": "NH₂", "length_ang": 1.773, "bond_order": 0.72, "charge": -1.0, "hydrogen_bonds_accepted": 1, "angle_from_the_leaving_atom": 117}, {"atoms": "Si6–N9", "group": "NH₂", "length_ang": 1.848, "bond_order": 0.6, "charge": -1.01, "hydrogen_bonds_accepted": 1, "angle_from_the_leaving_atom": 92}, {"atoms": "Si6–F10", "group": "F", "length_ang": 1.82, "bond_order": 0.39, "charge": -0.68, "hydrogen_bonds_accepted": 0, "angle_from_the_leaving_atom": 87}]}, {"point": "saddle 2", "what": "Between the two ends of its descents, H29 moves from O11 to N5.", "unstable_mode_per_cm": "1014i", "that_mode_mostly_changes": ["O11–H29", "N5–H29"], "free_energy_at_25_C_kJ_per_mol": {"ωB97M-V": 77.5, "PBE0-D3(BJ)": 67.8, "r²SCAN-D4": 59.2, "LC-ωPBE-D3(BJ)": 76.8, "ωB97M-V in C-PCM": 84.3}, "energy_without_thermal_terms_by_ωB97M-V_kJ_per_mol": -2.5, "centre": "Si6", "centre's_charge": 1.74, "centre's_neighbours": [{"atoms": "Si6–N5", "group": "NH₂(Si), which leaves", "length_ang": 1.95, "bond_order": 0.48, "charge": -1.06, "hydrogen_bonds_accepted": 0}, {"atoms": "Si6–N7", "group": "NH₂", "length_ang": 1.766, "bond_order": 0.73, "charge": -1.01, "hydrogen_bonds_accepted": 1, "angle_from_the_leaving_atom": 91}, {"atoms": "Si6–N8", "group": "NH₂", "length_ang": 1.766, "bond_order": 0.73, "charge": -1.02, "hydrogen_bonds_accepted": 1, "angle_from_the_leaving_atom": 89}, {"atoms": "Si6–N9", "group": "NH₂", "length_ang": 1.753, "bond_order": 0.75, "charge": -1.01, "hydrogen_bonds_accepted": 1, "angle_from_the_leaving_atom": 92}, {"atoms": "Si6–F10", "group": "F", "length_ang": 1.763, "bond_order": 0.44, "charge": -0.68, "hydrogen_bonds_accepted": 0, "angle_from_the_leaving_atom": 178}], "other_changing_bonds": [{"atoms": "N5–H29", "length_ang": 1.251, "bond_order": 0.48}, {"atoms": "O11–H29", "length_ang": 1.282, "bond_order": 0.38}]}, {"point": "intermediate 2", "what": "an adduct", "molecules": "Si₂H₁₄N₇F + OH⁻ + 2 H₂O", "free_energy_at_25_C_kJ_per_mol": {"ωB97M-V": 65.0, "PBE0-D3(BJ)": 61.5, "r²SCAN-D4": 53.2, "LC-ωPBE-D3(BJ)": 67.6, "ωB97M-V in C-PCM": 73.4}, "energy_without_thermal_terms_by_ωB97M-V_kJ_per_mol": -20.4, "centre": "Si6", "centre's_charge": 1.75, "centre's_neighbours": [{"atoms": "Si6–N5", "group": "NH₂(Si), which leaves", "length_ang": 2.038, "bond_order": 0.4, "charge": -0.97, "hydrogen_bonds_accepted": 0}, {"atoms": "Si6–N7", "group": "NH₂", "length_ang": 1.765, "bond_order": 0.71, "charge": -1.02, "hydrogen_bonds_accepted": 1, "angle_from_the_leaving_atom": 89}, {"atoms": "Si6–N8", "group": "NH₂", "length_ang": 1.742, "bond_order": 0.76, "charge": -1.04, "hydrogen_bonds_accepted": 0, "angle_from_the_leaving_atom": 89}, {"atoms": "Si6–N9", "group": "NH₂", "length_ang": 1.735, "bond_order": 0.78, "charge": -1.04, "hydrogen_bonds_accepted": 0, "angle_from_the_leaving_atom": 90}, {"atoms": "Si6–F10", "group": "F", "length_ang": 1.736, "bond_order": 0.47, "charge": -0.67, "hydrogen_bonds_accepted": 0, "angle_from_the_leaving_atom": 179}]}, {"point": "saddle 3", "what": "Between the two ends of its descents, Si6–N5 breaks.", "unstable_mode_per_cm": "74i", "that_mode_mostly_changes": ["N5–Si6"], "free_energy_at_25_C_kJ_per_mol": {"ωB97M-V": 72.8, "PBE0-D3(BJ)": 71.7, "r²SCAN-D4": 62.5, "LC-ωPBE-D3(BJ)": 81.7, "ωB97M-V in C-PCM": 82.5}, "energy_without_thermal_terms_by_ωB97M-V_kJ_per_mol": -3.6, "centre": "Si6", "centre's_charge": 1.83, "centre's_neighbours": [{"atoms": "Si6–N5", "group": "NH₂(Si), which leaves", "length_ang": 2.793, "bond_order": 0.11, "charge": -1.03, "hydrogen_bonds_accepted": 0}, {"atoms": "Si6–N7", "group": "NH₂", "length_ang": 1.736, "bond_order": 0.75, "charge": -1.03, "hydrogen_bonds_accepted": 1, "angle_from_the_leaving_atom": 78}, {"atoms": "Si6–N8", "group": "NH₂", "length_ang": 1.718, "bond_order": 0.79, "charge": -1.05, "hydrogen_bonds_accepted": 0, "angle_from_the_leaving_atom": 80}, {"atoms": "Si6–N9", "group": "NH₂", "length_ang": 1.713, "bond_order": 0.81, "charge": -1.06, "hydrogen_bonds_accepted": 0, "angle_from_the_leaving_atom": 83}, {"atoms": "Si6–F10", "group": "F", "length_ang": 1.654, "bond_order": 0.57, "charge": -0.62, "hydrogen_bonds_accepted": 0, "angle_from_the_leaving_atom": 176}]}, {"point": "the products' complex", "molecules": "SiH₈N₄ + SiH₆N₃F + OH⁻ + 2 H₂O", "free_energy_at_25_C_kJ_per_mol": {"ωB97M-V": 48.5, "PBE0-D3(BJ)": 40.8, "r²SCAN-D4": 34.9, "LC-ωPBE-D3(BJ)": 54.8, "ωB97M-V in C-PCM": 54.7}, "energy_without_thermal_terms_by_ωB97M-V_kJ_per_mol": -23.8, "centre": "Si6", "centre's_charge": 1.83, "centre's_neighbours": [{"atoms": "Si6–N5", "group": "NH₂(Si), which leaves", "length_ang": 3.922, "bond_order": 0, "charge": -1.03, "hydrogen_bonds_accepted": 1}, {"atoms": "Si6–N7", "group": "NH₂", "length_ang": 1.716, "bond_order": 0.78, "charge": -1.04, "hydrogen_bonds_accepted": 1}, {"atoms": "Si6–N8", "group": "NH₂", "length_ang": 1.71, "bond_order": 0.82, "charge": -1.06, "hydrogen_bonds_accepted": 0}, {"atoms": "Si6–N9", "group": "NH₂", "length_ang": 1.688, "bond_order": 0.87, "charge": -1.06, "hydrogen_bonds_accepted": 1}, {"atoms": "Si6–F10", "group": "F", "length_ang": 1.638, "bond_order": 0.59, "charge": -0.6, "hydrogen_bonds_accepted": 0}]}], "barrier": {"at_25_C_kJ_per_mol": {"ωB97M-V": 77.5, "PBE0-D3(BJ)": 71.7, "r²SCAN-D4": 62.5, "LC-ωPBE-D3(BJ)": 81.7, "ωB97M-V in C-PCM": 84.3}, "range_over_the_methods_kJ_per_mol": 21.8, "that_range_as_percent_of_ωB97M-V's_barrier": 28, "by_ωB97M-V_it_runs": "from the separate reactants to saddle 2", "its_parts_by_ωB97M-V_kJ_per_mol": {"energy_in_a_vacuum": -44.4, "the_continuum": 41.9, "zero_point_energy": 12.5, "thermal_enthalpy": -9.7, "minus_T_times_entropy": 77.1}, "the_same_rise_by_the_structures'_B3LYP-D4_kJ_per_mol": 87.8}, "rates": [{"celsius": 25, "barrier_by_ωB97M-V_kJ_per_mol": 77.5, "log10_of_the_rate_per_second_with_1_mol_per_L_of_etchant": {"ωB97M-V": -0.8, "PBE0-D3(BJ)": 0.2, "r²SCAN-D4": 1.8, "LC-ωPBE-D3(BJ)": -1.5, "ωB97M-V in C-PCM": -2.0}, "log10_of_the_dilute_rate_constant_from_the_separate_reactants_by_ωB97M-V_L_per_mol_s": -0.8}, {"celsius": 80, "barrier_by_ωB97M-V_kJ_per_mol": 91.1, "log10_of_the_rate_per_second_with_1_mol_per_L_of_etchant": {"ωB97M-V": -0.6, "PBE0-D3(BJ)": 0.4, "r²SCAN-D4": 1.7, "LC-ωPBE-D3(BJ)": -1.1, "ωB97M-V in C-PCM": -1.6}}], "net_reaction": {"about": "That bond's reaction with the neutral reagent, between separate molecules in the continuum with no explicit water, each at 1 mol/L but for water, which is pure. Against eight measured equilibria, ωB97M-V's net reactions are 28 kJ/mol (109%) too favourable for the four in which HF replaces a borate's OH, and 6 (47%) off on average for the rest. Against the NBS tables (Wagman et al., J. Phys. Chem. Ref. Data 11, Suppl. 2, 1982), ωB97M-V in SMD hydrates a lone HF 14 kJ/mol (43%) too weakly, and a water 4 kJ/mol (16%) too strongly, which by itself makes the side with HF too high.", "smiles": "F + N[Si](N)(N)N[Si](N)(N)N >> N[Si](N)(N)F + N[Si](N)(N)N", "free_energy_at_25_C_kJ_per_mol": {"ωB97M-V": -89.8, "PBE0-D3(BJ)": -84.8, "r²SCAN-D4": -93.2, "LC-ωPBE-D3(BJ)": -85.2, "CCSD(T)": -87.9, "ωB97M-V in C-PCM": -91.3}, "energy_without_thermal_terms_by_ωB97M-V_kJ_per_mol": -75.9}, "starts_in_the_search": 9622, "series": ["Si(NH₂)₃ bound to N, in which what changes is the group that leaves", "M(NH₂)₃–NHM(NH₂)₃, in which what changes is the element M", "Si(NH₂)₃–NHSi(NH₂)₃ with each etchant"], "structures_ang": {"the separate cluster": ["N 0.665 1.575 -2.107", "Si 1.224 0.614 -0.791", "N 1.332 -0.965 -1.476", "N 2.629 1.459 -0.245", "N 0.266 0.432 0.635", "Si -1.153 -0.499 0.961", "N -1.053 -2.204 1.181", "N -2.139 -0.341 -0.444", "N -1.681 0.076 2.503", "H -0.098 1.233 -2.685", "H 0.601 2.585 -1.997", "H 1.801 -1.103 -2.368", "H 1.472 -1.768 -0.868", "H 3.324 1.746 -0.932", "H 3.092 1.156 0.610", "H 0.599 0.973 1.432", "H -0.593 -2.575 2.010", "H -0.869 -2.800 0.378", "H -3.013 -0.858 -0.514", "H -2.219 0.563 -0.904", "H -1.711 1.079 2.677", "H -2.477 -0.377 2.947"], "the reactants' complex": ["N 2.611 1.587 -0.427", "Si 1.177 1.466 0.517", "N 0.277 2.883 0.055", "N 1.762 1.316 2.133", "N 0.078 0.159 0.279", "Si 0.109 -1.494 0.766", "N -1.382 -1.759 1.628", "N 1.621 -1.732 1.542", "N 0.011 -2.656 -0.519", "F -2.166 0.528 -1.844", "O -0.646 -1.295 -2.968", "O -3.483 -1.075 -0.229", "O -0.714 2.576 -2.603", "H 2.528 1.789 -1.422", "H 3.361 0.917 -0.270", "H -0.637 3.002 0.493", "H 0.781 3.768 0.122", "H 2.509 1.936 2.440", "H 1.093 1.178 2.887", "H -0.696 0.374 -0.361", "H -1.587 -1.101 2.381", "H -1.563 -2.706 1.966", "H 2.021 -0.961 2.077", "H 1.843 -2.636 1.953", "H -0.775 -3.305 -0.522", "H 0.865 -3.150 -0.774", "H -1.238 -0.588 -2.601", "H -0.369 -1.785 -2.157", "H -2.789 -1.344 0.421", "H -3.009 -0.457 -0.846", "H -0.288 2.759 -1.729", "H -1.303 1.807 -2.385"], "saddle 1": ["N -2.369 -0.252 0.702", "Si -1.486 0.650 -0.457", "N -2.317 0.306 -1.944", "N -1.504 2.269 0.186", "N 0.177 0.307 -0.704", "Si 1.242 -0.914 -0.075", "N 0.099 -2.266 0.161", "N 2.347 -1.746 -1.118", "N 1.744 -0.577 1.578", "F 2.757 0.730 -0.451", "O 0.239 1.666 2.459", "O 2.383 2.881 0.936", "O -1.569 -2.524 -2.068", "H -2.178 -0.153 1.695", "H -2.722 -1.180 0.484", "H -1.871 0.627 -2.803", "H -3.315 0.513 -1.992", "H -2.416 2.690 0.366", "H -0.906 2.963 -0.263", "H 0.723 1.133 -0.947", "H 0.559 -3.144 0.405", "H -0.615 -2.099 0.870", "H 1.964 -2.474 -1.718", "H 3.039 -1.192 -1.612", "H 2.651 -0.125 1.676", "H 1.700 -1.377 2.208", "H 0.689 0.826 2.161", "H -0.404 1.889 1.744", "H 2.547 2.060 0.386", "H 1.665 2.605 1.540", "H -1.916 -1.602 -2.114", "H -0.938 -2.487 -1.291"], "intermediate 1": ["N -0.162 1.300 3.018", "Si -0.800 0.602 1.574", "N -1.634 1.928 0.796", "N -1.809 -0.709 2.135", "N 0.400 -0.013 0.520", "Si 0.220 -0.770 -1.048", "N -0.016 0.246 -2.484", "N -0.026 -2.526 -1.074", "N 2.047 -0.825 -1.315", "F -1.576 -0.627 -0.791", "O -0.255 -3.117 1.711", "O 2.866 1.798 -1.155", "O 0.136 2.810 -1.328", "H 0.300 0.686 3.686", "H 0.364 2.169 2.940", "H -2.211 2.506 1.407", "H -2.206 1.640 0.001", "H -2.405 -1.105 1.407", "H -2.392 -0.497 2.945", "H -0.739 -2.308 2.005", "H -0.929 0.196 -2.931", "H 0.710 0.216 -3.199", "H -0.948 -2.861 -1.349", "H 0.688 -3.084 -1.536", "H 2.604 0.822 -1.230", "H 2.539 -1.357 -0.594", "H 1.351 0.232 0.781", "H -0.114 -2.950 0.740", "H 2.004 2.261 -1.132", "H 2.320 -1.251 -2.204", "H -0.392 2.662 -0.506", "H 0.063 1.926 -1.792"], "saddle 2": ["N 1.916 -0.530 -2.452", "Si 1.649 0.194 -0.913", "N 1.664 1.904 -0.698", "N 2.946 -0.363 0.055", "N -0.006 -0.257 -0.513", "Si -0.749 -0.388 1.285", "N 0.256 -1.799 1.630", "N -2.325 -0.738 0.571", "N -0.275 1.255 1.667", "F -1.477 -0.548 2.883", "O -1.561 1.180 -1.902", "O -2.024 2.897 0.120", "O -1.657 -3.505 0.356", "H 1.170 -0.528 -3.145", "H 2.819 -0.414 -2.909", "H 2.545 2.403 -0.803", "H 0.899 2.459 -1.076", "H 3.292 -1.315 -0.027", "H 3.113 0.016 0.983", "H -0.181 -1.178 -0.928", "H 1.171 -1.838 1.186", "H -1.481 2.389 0.776", "H -0.846 -3.182 0.820", "H -3.127 -0.606 1.184", "H 0.524 1.658 1.176", "H -0.245 1.499 2.655", "H -1.051 1.524 -2.650", "H -1.897 2.347 -0.703", "H -0.751 0.474 -1.201", "H -2.530 -0.330 -0.339", "H 0.354 -2.041 2.614", "H -2.135 -2.639 0.298"], "intermediate 2": ["N 1.567 -2.783 0.064", "Si 1.096 -1.323 -0.676", "N 0.665 -1.752 -2.275", "N 2.293 -0.102 -0.492", "N -0.382 -0.561 0.000", "Si -0.479 0.382 1.804", "N -2.238 0.391 1.658", "N 0.418 1.704 1.110", "N 0.355 -0.953 2.534", "F -0.557 1.206 3.330", "O 1.327 1.917 -2.404", "O -1.181 1.255 -2.026", "O -2.890 2.337 -0.333", "H 2.136 -2.807 0.906", "H 1.063 -3.654 -0.082", "H 1.277 -2.363 -2.813", "H 0.223 -1.063 -2.880", "H 2.193 0.525 0.309", "H 3.270 -0.344 -0.653", "H -1.098 -1.295 0.022", "H -2.692 -0.386 1.182", "H -1.574 0.766 -2.763", "H -2.274 1.957 -1.036", "H 0.421 2.574 1.635", "H 0.342 -1.035 3.547", "H 0.419 -1.864 2.093", "H 1.773 1.270 -1.814", "H 0.347 1.677 -2.303", "H -0.737 0.119 -0.729", "H 0.364 1.904 0.116", "H -2.732 0.562 2.533", "H -2.716 1.736 0.435"], "saddle 3": ["N 2.206 -0.198 -0.710", "Si 1.047 -1.477 -0.703", "N 1.286 -2.714 0.478", "N 1.193 -2.141 -2.285", "N -0.442 -0.740 -0.203", "Si -0.330 0.823 2.109", "N -2.024 0.461 1.995", "N 0.324 1.938 0.977", "N 0.673 -0.447 2.670", "F -0.352 1.811 3.436", "O 1.014 1.708 -2.595", "O -1.528 1.303 -2.103", "O -3.114 2.078 -0.150", "H 3.135 -0.402 -1.073", "H 2.279 0.389 0.120", "H 2.093 -3.330 0.387", "H 0.480 -3.258 0.785", "H 0.758 -3.040 -2.488", "H 1.135 -1.530 -3.098", "H -1.172 -1.415 0.029", "H -2.292 -0.428 1.578", "H -1.989 0.859 -2.829", "H -2.526 1.780 -0.920", "H 0.086 2.917 1.131", "H 1.499 -0.160 3.195", "H 0.912 -1.231 2.060", "H 1.469 1.088 -1.981", "H 0.025 1.543 -2.430", "H -0.848 -0.059 -0.868", "H 0.294 1.735 -0.017", "H -2.526 0.564 2.878", "H -2.767 1.574 0.624"], "the products' complex": ["N 1.956 -0.059 -0.039", "Si 1.479 -0.793 1.453", "N 1.520 0.521 2.562", "N 2.410 -2.022 2.216", "N 0.006 -1.600 1.033", "Si -1.676 1.778 -0.038", "N -0.130 2.132 -0.692", "N -2.016 1.876 1.635", "N -2.079 0.221 -0.552", "F -2.596 2.997 -0.633", "O -0.143 1.312 -3.488", "O 0.304 -2.880 -1.564", "O -1.036 -1.100 -2.972", "H 2.811 0.495 -0.049", "H 1.903 -0.620 -0.887", "H 1.131 1.420 2.287", "H 1.356 0.351 3.552", "H 2.432 -2.959 1.818", "H 3.311 -1.790 2.628", "H -0.409 -2.204 1.740", "H 0.624 1.470 -0.452", "H 0.209 3.090 -0.607", "H -2.065 2.787 2.087", "H -1.590 1.194 2.261", "H -2.904 -0.246 -0.186", "H -1.757 -0.196 -1.442", "H -0.501 0.374 -3.345", "H -0.135 1.688 -2.578", "H -0.225 -2.221 -2.122", "H 0.239 -2.528 -0.646", "H -1.702 -1.455 -3.577", "H -0.727 -1.033 0.595"]}, "run_times": ["search by a learned potential (OrbMol-v2) plus a model of solvation (32 atoms): 966 s on 32 vCPUs (AMD EPYC).", "convergence of saddles, with the descents to their ends, by B3LYP-D4 in C-PCM water, in PySCF, 3 runs (32 atoms): 678 to 845 s each on 16 vCPUs (AMD EPYC, Intel Xeon).", "relaxation of the lowest candidates by B3LYP-D4 in C-PCM water, in PySCF, 4 runs (32 atoms): 461 to 581 s each on 16 vCPUs (AMD EPYC, Intel Xeon).", "vibrations by B3LYP-D4 in C-PCM water, in PySCF, 7 runs (32 atoms): 637 to 979 s each on 32 vCPUs (AMD EPYC).", "search by a learned potential (OrbMol-v2) plus a model of solvation, 4 runs (10 to 22 atoms): 122 to 174 s each on 16 vCPUs (AMD EPYC, Intel Xeon).", "relaxation of the lowest candidates by B3LYP-D4 in C-PCM water, in PySCF (22 atoms): 317 s on 8 vCPUs (AMD EPYC).", "vibrations by B3LYP-D4 in C-PCM water, in PySCF (22 atoms): 383 s on 16 vCPUs (AMD EPYC).", "relaxation of the lowest candidates by B3LYP-D4 in C-PCM water, in PySCF, 4 runs (2 to 13 atoms): 12 to 149 s each on 4 vCPUs (AMD EPYC, Intel Xeon).", "vibrations by B3LYP-D4 in C-PCM water, in PySCF, 4 runs (2 to 13 atoms): 7 to 189 s each on 4 vCPUs (AMD EPYC, Intel Xeon).", "search by a learned potential (OrbMol-v2) plus a model of solvation (2 atoms): 11 s on 4 vCPUs (AMD EPYC).", "def2-TZVPD single points in PySCF, in four functionals in SMD water, and in ωB97M-V also in C-PCM and a vacuum, 7 runs (32 atoms): 563 to 879 s each on 8 vCPUs (AMD EPYC, Intel Xeon).", "def2-TZVPD single points in PySCF, in four functionals in SMD water, and in ωB97M-V also in C-PCM and a vacuum, 5 runs (2 to 22 atoms): 11 to 472 s each on 4 vCPUs (AMD EPYC, Intel Xeon)."]}